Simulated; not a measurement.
{"formula": "Y2Ga3Al", "space_group": "Fmmm", "property": "electric field gradients and quadrupole couplings", "method": {"name": "r²SCAN", "program": "dft", "known_error": "In our tests on 74 crystals, 83 quadrupole couplings of various elements lay typically 10% from the measured ones, and within 25% four times in five, though small ones can be far off."}, "notes": ["The gradients are for atoms at rest. Vzz is the tensor's principal value of largest size. A coupling is the size of eQVzz/h, for the isotope's tabulated quadrupole moment Q (Stone, IAEA, INDC(NDS)-0833, 2021). A site's number counts its element's sites in the structure's order."], "caution": "Some of these results are doubtful; see the notes after them.", "structure": {"cell": {"a": 8.273, "b": 8.417, "c": 14.577}, "sites": [["Y", "8f", 0.25, 0.25, 0.25], ["Y", "8g", 0.247, 0, 0], ["Ga", "8i", 0, 0, 0.1663], ["Ga", "16m", 0, 0.2502, 0.417], ["Al", "8i", 0, 0, 0.3336]], "relaxed_in": "r²SCAN", "starting_structure": "a calculated one from the Alexandria database"}, "values": {"sites": {"Y1": {"Vzz_1e21_V_per_m2": 1.0, "asymmetry": 0.81}, "Y2": {"Vzz_1e21_V_per_m2": 0.98, "asymmetry": 0.9}, "Ga1": {"Vzz_1e21_V_per_m2": -1.75, "asymmetry": 0.31, "isotope": "69Ga", "quadrupole_coupling_size_MHz": 7.22, "highest_NQR_line_MHz": 3.67}, "Ga2": {"Vzz_1e21_V_per_m2": -1.82, "asymmetry": 0.33, "isotope": "69Ga", "quadrupole_coupling_size_MHz": 7.52, "highest_NQR_line_MHz": 3.83}, "Al": {"Vzz_1e21_V_per_m2": 0.69, "asymmetry": 0.13, "Vzz_axis": "along a", "isotope": "27Al", "quadrupole_coupling_size_MHz": 2.46, "highest_NQR_line_MHz": 0.736}}}, "ground_state": {"method": "r²SCAN", "program": "dft", "energy_above_hull_meV_per_atom": 14, "magnetic_order": "none"}, "notes_on_the_results": {"notes": ["By Löwdin's projections, Al's p orbital along the axis of Vzz holds 0.85 electrons, and the two across it 0.75 each on average. These counts move charge from anions to cations, so they compare only between sites with like neighbours, and to about 0.03 electron. In our tests an imbalance of under 0.2 electron followed the gradient poorly.", "At Y1, Y2, Ga1 and Ga2, a coarser mesh of k-points may change the gradient by up to a quarter, or by 0.04 × 10²¹ V/m² where it is small.", "Where the asymmetry is near 1, Vzz's sign and axis say little."]}, "run_times": {"this_property": ["r²SCAN single point with electric field gradients, 2 runs (12 atoms): 10 s (360 k-points) and 19 s (864 k-points) on 16 vCPUs (AMD EPYC).", "r²SCAN single point (12 atoms, 360 k-points): 13 s on 16 vCPUs (AMD EPYC).", "Together these used 11 vCPU-minutes."]}}